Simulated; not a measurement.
{"fragment": "AlI2", "formula": "AlI2", "face": "Al₃Ta(110)", "about": "Part of a network of reactions for the thermal atomic layer deposition of Al3Ta on itself. The slab was cut from the crystal at rev-vdW-DF2's lattice (a = 3.846, c = 8.550 Å), and is 8.1 Å thick, with its lowest 57% of atoms held and Al outermost. In rev-vdW-DF2 it had the lowest surface energy of 23 endings of 9 low-index faces that aren't polar, each in its smallest cell, at chemical potentials midway between those of the film's equilibria with its two neighbouring solids. In rev-vdW-DF2's tests of this slab with Cl, CO and an adatom, a finer k-mesh than the energies' moved an energy of adsorption by up to 0.01 eV (0.7%), a wider cell (where the site was the same) by 0.01 eV (0.6%), and more held layers by 0.04 eV (2.3%), where the percentages are of those energies' mean size.", "method": "Plane-wave PAW DFT. rev-vdW-DF2 made the structures and vibrations, from starts that learned potentials proposed, and r²SCAN+rVV10, optB88-vdW and RPBE are single points on those structures. optB88-vdW is close kin to rev-vdW-DF2, so their agreement shows little, and RPBE has no dispersion, so it binds large fragments too weakly. A star marks what is adsorbed. Each fragment is alone in its cell on a clean face, where a film that grows is crowded and rough. Energies are electronic, with no zero-point energy unless they say so. The slab is Al66Ta18, with its lowest 48 atoms held, in a cell of 1.40 nm² by 25 Å, with a dipole correction. Its k-mesh is 2×2 shifted for structures and 3×3 for energies, which are extrapolated from a Gaussian smearing of 0.2 eV. Each energy had a search for lower electronic states. rev-vdW-DF2's also tested for a magnet, and the other methods have spin only where it found one. Free molecules and solids were relaxed in rev-vdW-DF2 too, in cells and meshes of their own, and each method has one cutoff for them and the slab. Atoms count as bonded within 1.22 times the sum of their covalent radii plus 0.1 Å, and hollows of different stacking aren't told apart. Wavenumbers are with the slab held still, so by the reduced mass the stretch of a bond to one of its atoms is too low, by up to about half where that atom is much the lighter.", "search": "The learned potential PET-MAD relaxed 112 starts, which were made by docking it at random sites. It then tried 64 changes to the lowest. Another learned potential relaxed 144 more starts. DFT relaxed 5 of the proposed structures.", "known_errors": ["Against 9 binding energies of H, O and small molecules on Ru, Rh and Ir, derived from measurements, the mean absolute error was 0.33 eV (29% of the mean size) in rev-vdW-DF2, 0.49 (43%) in r²SCAN+rVV10, 0.33 (29%) in optB88-vdW and 0.29 (25%) in RPBE. In rev-vdW-DF2, all of them were too strong. RPBE's error is mostly that of NH₃ and two alkanes, which it binds too weakly or not at all. In rev-vdW-DF2, 7 differences between them of over 0.2 eV (0.61 on average) were 25% off, and 100% had the right sign. So rev-vdW-DF2 missed our pass mark (0.2 eV and 25%, with differences under 50% off and 85% right in sign). Trends between faces are barely tested. No measured case had a halogen, a precursor or a large ligand, or was on Mo or a compound.", "In all 26 whole reactions that were checked against tabulated enthalpies (of metal halides, carbonyls and RuO₄), all four methods put the way from the gaseous precursor to the film too far uphill, by a mean 1.6 to 1.9 eV a molecule (47% to 57% of the mean size). Their spread doesn't show this error, and how it's shared among the steps is unknown.", "A random 75 early fragments were searched again, about three times as hard and from another seed. In rev-vdW-DF2 that found a state over 0.1 eV lower (3% of a mean formation energy) in 6 of them, by at most 0.8 eV. The larger ones among them had had about 50 to 65 starts on PET-MAD, where later ones have 112."], "first_starts_that_became_something_else_on_PET-MAD": {"AlI* + I*": 4, "Al* + 2 I*": 1}, "formation_energy_eV": {"reaction": "Al(solid) + 2 HI(g) → AlI2* + H2(g)", "rev-vdW-DF2": -3.35, "r²SCAN+rVV10": -3.49, "optB88-vdW": -3.48, "RPBE": -2.66, "range": "0.83 eV, 26% of their mean size (0.14 eV without RPBE)", "signs": "agree"}, "in_rev-vdW-DF2": {"bonded": "Al to 4 Al and 1 Ta; I to 1 Al (×2)", "bonds_to_the_slab_Å": {"Al1–Ta(s)": [2.61], "Al1–Al(s)": [2.94, 2.94, 2.94, 2.94], "I2–Al(s)": [3.0], "I3–Al(s)": [3.0]}, "own_bonds_Å": {"Al1–I2": 2.63, "Al1–I3": 2.63}, "bader_charge_e": -0.43, "bader_charges_e": {"Al1": 0.99, "I2": -0.71, "I3": -0.71}, "work_function_eV": {"clean": 4.01, "with_it": 4.16}, "d_band_centre_of_the_bonded_atoms_when_clean_eV": 0.47, "largest_move_of_a_slab_atom_Å": 0.09, "wavenumbers_cm-1": "19 21 34 62 68 100 112 293 335", "structure_Å": "Al1 0.00 0.00 1.38; I2 -1.40 -1.56 2.97; I3 1.39 1.57 2.97; Ta(s) 0.00 0.00 -1.23; Al(s) 1.39 -2.18 -0.01; Al(s) -1.40 2.18 -0.01; Al(s) -1.41 -2.20 0.04; Al(s) 1.41 2.20 0.04"}, "run_times": ["a search for a fragment's poses with the learned potential PET-MAD (87 atoms): 730 s on 16 vCPUs (Intel Xeon).", "relaxations with a learned potential, and not DFT (87 atoms): 18 s on one shared H100.", "rev-vdW-DF2 relaxation of a slab, 6 runs (84 to 87 atoms): 35 to 167 s each on 16 vCPUs (AMD EPYC).", "rev-vdW-DF2 single point on a slab, with a search for lower electronic states, 3 runs (84 to 87 atoms): 18 to 250 s each on 16 vCPUs (AMD EPYC).", "r²SCAN+rVV10 single point on a slab, with a search for lower electronic states, 2 runs (84 to 87 atoms): 126 to 196 s each on 16 vCPUs (AMD EPYC, Intel Xeon).", "optB88-vdW single point on a slab, with a search for lower electronic states, 2 runs (84 to 87 atoms): 29 to 68 s each on 16 vCPUs (AMD EPYC, Intel Xeon).", "RPBE single point on a slab, with a search for lower electronic states, 2 runs (84 to 87 atoms): 28 to 48 s each on 16 vCPUs (AMD EPYC).", "rev-vdW-DF2 force constants of an adsorbate by finite differences in the DFT code (87 atoms): 187 s on 16 vCPUs (AMD EPYC)."]}